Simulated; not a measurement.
{"formula": "SiO2", "space_group": "I-42d", "property": "dielectric response", "method": {"name": "r²SCAN perturbation theory, at 0 K", "program": "dft", "known_error": "In our tests against measurements, in r²SCAN, electronic permittivities of main-group and closed-shell compounds were typically 4% too high (65 crystals), and static ones under 20 were 4% off (85, mostly measured at room temperature)."}, "notes": ["The indices and the reflectance, at normal incidence, hold well below the gap and above the vibrations, and the polarisability is by Clausius and Mossotti's relation. A single permittivity is a mean over directions, and the single index and the reflectance follow from the mean electronic permittivity. The principal indices are listed lowest first, and the birefringence is their spread.", "Tensors have x along a and y in the plane of a and b, and a Born tensor is that of the atom at its site's listed position, with a row for each direction of the field.", "The listed frequencies are harmonic, at Γ and transverse, with each degenerate set given once. Stability away from Γ wasn't calculated.", "The static permittivity is for a cell that keeps its shape, so it leaves out any part from a piezoelectric strain.", "The remaining notes are on the crystal's structure and ground state.", "A real form can lie above another if it is made at high pressure or temperature. DFT can also misrank two forms, as r²SCAN puts rutile above anatase, and hcp Co above bcc.", "The gap in r²SCAN is typically 20 to 30% too narrow, by our tests."], "caution": "The crystal's structure or ground state is in some doubt; see the notes after the results.", "values": {"static_permittivity": 3.76, "electronic_permittivity": 2.15, "ionic_permittivity": 1.61, "refractive_index": 1.47, "principal_refractive_indices": [1.465, 1.465, 1.468], "birefringence": 0.003, "reflectance_below_the_gap": 0.036, "electronic_polarisability_Å3_per_formula_unit": 2.96, "static_permittivity_tensor": [[3.69, 0, 0], [0, 3.69, 0], [0, 0, 3.9]], "electronic_permittivity_tensor": [[2.15, 0, 0], [0, 2.15, 0], [0, 0, 2.16]], "born_charges_e": [{"site": "Si", "mean": 3.33, "tensor": [[3.31, -0.35, 0], [0.35, 3.31, 0], [0, 0, 3.38]]}, {"site": "O", "mean": -1.67, "tensor": [[-1.09, 0, 0], [0, -2.22, -0.89], [0, -0.87, -1.69]]}], "infrared_active_frequencies_cm-1": [142, 445, 466, 784, 1080, 1090], "permittivity_that_each_adds": [0.06, 0.38, 0.51, 0.09, 0.2, 0.37], "other_optical_frequencies_cm-1": [334, 375, 432, 770, 1131], "highest_polar_longitudinal_frequency_cm-1": 1236}, "measured": ["Measured on SiO2 (amorphous): electronic permittivity 2.25.", "Measured on SiO2 (amorphous): electronic permittivity 2.13 (293 K, square of refractive index).", "Measured on SiO2 (phase not stated): electronic permittivity 2.3 (from n squared).", "Measured on SiO2 (rutile (stishovite), P42/mnm): highest zone-centre phonon 967 cm⁻¹ (Raman scattering).", "Measured on SiO2 (P42/mnm): highest zone-centre phonon 966.2 cm⁻¹ (Raman).", "Measured on SiO2 (amorphous): refractive index 1.458 (fibre core).", "Measured on SiO2 (quartz, P3121): refractive index 1.553 (at 589.3 nm, 293 K).", "Measured on SiO2 (amorphous, fused quartz): refractive index 1.46 (visible).", "Measured on SiO2 (quartz, P3121): size of the birefringence 0.009 (approximate value).", "Measured on SiO2 (quartz, P3121): size of the birefringence 0.00906 (single crystal, at 632.8 nm).", "Measured on SiO2 (quartz (amethyst), P3121): size of the birefringence 0.009 (single crystal).", "Measured on SiO2 (amorphous, fused quartz): static permittivity 3.9 (at 1 MHz).", "Measured on SiO2 (amorphous, vitreous silica): static permittivity 3.8 (293 K).", "Measured on SiO2 (amorphous, silica glass): static permittivity 3.8 (298 K)."], "structure": {"cell": {"a": 4.949, "c": 7.313}, "sites": [["Si", "4a", 0, 0, 0], ["O", "8d", 0.0977, 0.25, 0.125]], "relaxed_in": "r²SCAN", "starting_structure": "a calculated one from the Materials Project"}, "ground_state": {"method": "r²SCAN", "program": "dft", "energy_above_hull_meV_per_atom": 6, "magnetic_order": "none"}, "notes_on_the_results": {"notes": ["Of the 1.61 that the ions add to the mean permittivity, 0.51 comes from the vibration at 466 cm⁻¹ (kinetic energy 58% O and 42% Si), 0.38 from that at 445 cm⁻¹ (70% O and 30% Si) and 0.37 from that at 1090 cm⁻¹ (76% O and 24% Si). The polar vibrations' mean frequency, weighted by what each adds and taken over inverse squares, is 563 cm⁻¹. That leaves out those under 445 cm⁻¹, which together add only 0.06.", "The lowest optical vibration's kinetic energy is 98% O, and the highest one's 100% O.", "The remaining notes are on the crystal's structure and ground state.", "The crystal lies 6 meV per atom above another structure of this formula, a measured one (COD 9005017) in space group P3_221."]}, "run_times": {"this_property": ["r²SCAN DFPT Γ-point phonons, permittivity and Born charges with their ground state (6 atoms, 5×5×5 k-mesh): 38 s on 4 vCPUs (AMD EPYC)."]}}